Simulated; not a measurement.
{"formula": "Ca2SnGe", "space_group": "P2_1/m", "property": "Bader charges", "method": {"name": "r²SCAN, with Bader's analysis of the density", "program": "our DFT code", "known_error": "In our tests on over 100 crystals, our DFT code's and VASP's mean charges of an element differed by 0.01 e in the median, and by about 0.3 e at most, in perchlorates, where our DFT code's match a calculation with all the electrons."}, "notes": ["A Bader charge is not an oxidation state: in a salt it's usually smaller, and in an alloy it also counts how the atoms share the space.", "Our own script averages the atoms' charges, and gives any maximum of the density on a bond between two like atoms of a non-metal or metalloid to those atoms.", "Electrons between the atoms, as in an electride, count as an atom's unless the density has a maximum there.", "The values leave out spin–orbit coupling."], "structure": {"cell": {"a": 6.09, "b": 4.169, "c": 8.99, "beta": 105.56}, "sites": [["Ca", "2e", 0.1911, 0.25, 0.4238], ["Ca", "2e", 0.7157, 0.25, 0.939], ["Sn", "2e", 0.6303, 0.25, 0.2899], ["Ge", "2e", 0.1293, 0.25, 0.7927]], "relaxed_in": "r²SCAN", "starting_structure": "a calculated one from the Alexandria database"}, "values": {"mean_charges_e": {"Ca": 1.35, "Sn": -1.22, "Ge": -1.49}, "mean_basin_volumes_Å3": {"Ca": 15.7, "Sn": 41.4, "Ge": 37.1}}, "ground_state": {"method": "r²SCAN", "program": "our DFT code", "energy_above_hull_meV_per_atom": 17, "magnetic_order": "none"}, "run_times": {"this_property": ["Our DFT code, r²SCAN single point with Bader charges (8 atoms, 384 k-points): 14 s on 16 vCPUs (AMD EPYC)."]}}